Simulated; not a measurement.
{"property": "hyperfine couplings of a paramagnetic defect, as ESR and ENDOR would see them", "host": "β-Ga₂O₃", "formula": "Ga2O3", "defect": "Sb on a site of Ga", "symbol": "Sb_Ga", "charge": 1, "spin_S": "1/2", "lies_on": "site 2 of Ga's 2 kinds (6 O at a mean 2.00 Å in the crystal)", "method": "Every coupling is calculated by DFT, and not measured, in the plane-wave PAW program VASP 6.6.1 (a patched build), with the tensors as in Szász, Hornos, Marsman and Gali (Phys. Rev. B 88, 075202). Each is under its method's name: the screened hybrid HSE06; DD-PBE0, an unscreened hybrid with a share of 1/ε∞ = 0.265 of exact exchange (with ε∞ from r²SCAN in our DFT code); the meta-GGA r²SCAN; or the GGA PBEsol. With less exact exchange a trapped carrier tends to spread further. The cell has 170 sites, on r²SCAN's lattice from our DFT code, with one mean-value k-point, a cutoff of 405 eV and the PAW files Ga_d_GW, O and Sb_d_GW. The starting structure and the spin came from an earlier search over sites, shapes and spins, in r²SCAN and HSE06 in our DFT code. HSE06 relaxed it at that spin, aiming at forces under 0.05 eV/Å. Each method was then made self-consistent at that one structure and spin, from HSE06's orbitals. To show the one k-point's error, which is probably smaller in the hybrids, PBEsol was also run on a 2×2×2 Monkhorst–Pack mesh. The contact term includes VASP's perturbative term for the core's polarisation at O, which VASP finds with a GGA's potential in every method. It leaves out the frozen core's polarisation at Ga and Sb. The calculation is scalar-relativistic, with no spin–orbit coupling, and so has no g shift and no orbital term. It has no vibrations either. Nuclear spins, moments and abundances are from EasySpin's table, after Stone (IAEA INDC(NDS)-0658 and 0650).", "lab_check": "For nuclei other than transition-metal guests' own, the method passed its check against 73 measured couplings of 45 centres: HSE06's median error in a coupling's size was 7%, with 65 within 30%. DD-PBE0's was 7%, r²SCAN's 10% and PBEsol's 19%. HSE06's median error in 16 measured quadrupole couplings' sizes was 8%, and 58 of 71 centres had the point group of their source's model. Signs weren't checked, and many of the measured values were read from abstracts or from others' tables. Another 8 measured centres have no finished calculation.", "known_error": "In tests in HSE06 on a few centres, the largest coupling of the atom with the most spin changed by up to 7% in a cell twice as large (5 centres, in SiC, AlN, Si₃N₄ and HfO₂), by up to 3% with a higher cutoff and finer grids (9 centres), and by under 1% when relaxed further (10). In the first two of those tests, weaker couplings changed by up to 11% and 6%. All of those were at the Γ point. For five more centres in smaller cells of InGaZnO₄, In₂O₃ and ZnO, three of them at a mean-value point, the higher cutoff and finer grids changed none by over 4%. In narrower gaps the spin reaches further, and the errors are larger: for Se⁺ in Si, in PBEsol, 512 sites on a mesh changed the nearest Si's coupling by about 20%, and a weaker one by over a factor of two. Each PAW file was tested on a few small radicals or free ions, against all-electron X2C in PySCF in the same functional, with the coupling's operator by our own code. Each isotope below has VASP's error in a for the worst test with s-like spin, and for the worst with pure p or d spin, whose a comes from polarisation alone, where there was such a test. Those errors are percentages of the all-electron HSE06 value, and a positive one lies on the side away from zero. With p or d spin, much of r²SCAN's and PBEsol's difference from HSE06 in a is this error in the core's treatment, so b and the atoms' spins compare the functionals more fairly. The field gradients weren't tested in that way. Quadrupole couplings of B, Zn, Ga, Ge and In may be somewhat off. Searching 47 defects again, with three times the random moves, found a state that was over 0.1 eV lower at 5 of their 154 stable charges (3%), all in oxides.", "definitions": "Couplings are for H = S·A·I, with the state's whole spin S, and include the sign of the isotope's magnetic moment. The isotropic part a is the contact term. The axial part b is half of the dipolar principal value of largest size, so an axial tensor has a + 2b along its axis and a − b across it. At g = 2, 28.0 MHz splits a line by 1 mT. Vzz is the electric field gradient's principal value of largest size, and η is |Vxx − Vyy|/|Vzz|. In the methods other than HSE06, b and Vzz are from the principal values whose axes lie nearest to HSE06's. An atom's spin is the net spin, in electrons, of all the space that is nearer to it than to any other atom, so a vacancy's is shared among its neighbours. The parts by angular momentum are those within its PAW sphere, which misses much of a diffuse orbital and can take in some of a neighbour's. Places are in Å from the defect's middle. They and the axes are in the Cartesian frame of the primitive cell below. A small v is a vacancy.", "notes": ["In the search this charge was never the lowest, at any Fermi level in the gap, so it would be seen only out of equilibrium, as after light or irradiation."], "structure_in_HSE06": {"in_words": "One Sb lies on a 6-fold site of Ga, with 6 O at 2.05 to 2.17 Å.", "atoms_as_element_x_y_z_spin": ["Sb 0.00 0.00 0.00 0.28", "O 0.38 1.62 -1.20 0.10", "O 0.38 -1.62 -1.19 0.10", "O -2.03 0.00 -0.37 0.10", "O 1.97 0.00 0.70 0.08", "O -0.14 -1.58 1.47 0.09", "O -0.14 1.59 1.47 0.09"]}, "spin_on_all_atoms_by_element": {"HSE06": {"Ga": 0.06, "O": 0.66, "Sb": 0.28}, "DD-PBE0": {"Ga": 0.06, "O": 0.66, "Sb": 0.28}, "r²SCAN": {"Ga": 0.09, "O": 0.66, "Sb": 0.26}, "PBEsol": {"Ga": 0.11, "O": 0.67, "Sb": 0.23}, "PBEsol on the mesh": {"Ga": 0.11, "O": 0.66, "Sb": 0.23}}, "isotopes": {"¹²¹Sb": {"I": "5/2", "γ/2π_MHz/T": 10.255, "Q_barn": -0.543, "natural_abundance_percent": 57.21, "tests_on_radicals": {"with s-like spin": {"all_electron_a_in_HSE06_MHz": 2781, "VASP's_error_percent": {"HSE06": 3, "r²SCAN": -2, "PBEsol": 7}}, "with pure p spin": {"all_electron_a_in_HSE06_MHz": -213, "VASP's_error_percent": {"HSE06": 0, "r²SCAN": 128, "PBEsol": -37}}, "VASP's_error_in_b_in_HSE06_percent": 0}}, "¹⁷O": {"I": "5/2", "γ/2π_MHz/T": -5.774, "Q_barn": -0.0256, "natural_abundance_percent": 0.038, "tests_on_radicals": {"with s-like spin": {"all_electron_a_in_HSE06_MHz": -275, "VASP's_error_percent": {"HSE06": 3, "r²SCAN": 15, "PBEsol": 6}}, "with pure p spin": {"all_electron_a_in_HSE06_MHz": -58.8, "VASP's_error_percent": {"HSE06": 5, "r²SCAN": 69, "PBEsol": 19}}, "VASP's_error_in_b_in_HSE06_percent": 2}}, "⁶⁹Ga": {"I": "3/2", "γ/2π_MHz/T": 10.248, "Q_barn": 0.171, "natural_abundance_percent": 60.108, "tests_on_radicals": {"with s-like spin": {"all_electron_a_in_HSE06_MHz": 1783, "VASP's_error_percent": {"HSE06": -1, "r²SCAN": -3, "PBEsol": 0}}, "with pure p spin": {"all_electron_a_in_HSE06_MHz": -310, "VASP's_error_percent": {"HSE06": 22, "r²SCAN": 31, "PBEsol": 5}}, "VASP's_error_in_b_in_HSE06_percent": -2}}}, "about_the_shells": "No symmetry was imposed on the runs. The approximate point group has those of the crystal's operations that keep the nearby atoms within 0.07 Å (0.2 Å in a flexible network, if its bonds match), and the main spins and their couplings within 15%, in HSE06 or on a mesh if one was run. Spins and tensors are averaged over it, since the supercell and its k-point often have less symmetry than the defect. Where they split like nuclei by more than that, the group found is too low. A shell is the nuclei of one element that lie about as far from the defect's middle and whose principal values match within about 5% of the largest, by symmetry or by chance. Its values are their mean, and its place, neighbours and axis are those of one of them. Only the defect's own atoms, those with the most spin and the most strongly coupled are given, and none that lies nearly as close to the defect's image in the next cell. The values are for one frozen structure, whose spin can be gathered on fewer atoms than ESR finds. A real centre that hops or tunnels between like distortions shows their average, and one on another of the host's sites may differ.", "approximate_point_group": "Cs", "shells": [{"nucleus": "¹²¹Sb", "count": 1, "role": "the defect's own and the one with the most spin in HSE06", "place_Å": "0.00 0.00 0.00", "neighbours": "6 O at 2.05 to 2.17 Å", "spin_on_each_atom": {"HSE06": 0.282, "DD-PBE0": 0.283, "r²SCAN": 0.258, "PBEsol": 0.225, "PBEsol on the mesh": 0.226}, "spin_in_its_sphere_in_HSE06": {"s": 0.367, "p": -0.013, "d": -0.005, "f": 0.001}, "isotropic_a_MHz": {"HSE06": 16963, "DD-PBE0": 17178, "r²SCAN": 16075, "PBEsol": 13055, "PBEsol on the mesh": 13132}, "axial_b_MHz": {"HSE06": 8.37, "DD-PBE0": 8.48, "r²SCAN": 7.91, "PBEsol": 5.36, "PBEsol on the mesh": 5.27}, "principal_values_in_HSE06_MHz": [16980, 16959, 16950], "quadrupole_coupling_eQVzz/h_MHz": {"HSE06": -52.9, "DD-PBE0": -53.4, "r²SCAN": -42.5, "PBEsol": -46.3, "PBEsol on the mesh": -46.2}, "η_in_HSE06": 0.57}, {"nucleus": "¹⁷O", "count": 1, "place_Å": "-2.03 0.00 -0.37", "from_the_nearest_atom_with_the_most_spin_Å": 2.07, "neighbours": "2 Ga at 1.85 Å and 1 Sb at 2.07 Å", "spin_on_each_atom": {"HSE06": 0.098, "DD-PBE0": 0.099, "r²SCAN": 0.09, "PBEsol": 0.083, "PBEsol on the mesh": 0.084}, "spin_in_its_sphere_in_HSE06": {"s": 0.017, "p": 0.067}, "isotropic_a_MHz": {"HSE06": -159, "DD-PBE0": -161, "r²SCAN": -153, "PBEsol": -130, "PBEsol on the mesh": -130}, "core's_part_of_a_in_HSE06_MHz": 8.69, "axial_b_MHz": {"HSE06": -14.1, "DD-PBE0": -14.3, "r²SCAN": -12.8, "PBEsol": -11.1, "PBEsol on the mesh": -11.2}, "principal_values_in_HSE06_MHz": [-187, -145, -145], "axis_of_b_in_HSE06": "0.98 0.00 0.20", "quadrupole_coupling_eQVzz/h_MHz": {"HSE06": 6.84, "DD-PBE0": 6.81, "r²SCAN": 6.78, "PBEsol": 6.84, "PBEsol on the mesh": 6.84}, "η_in_HSE06": 0.19}, {"nucleus": "¹⁷O", "count": 2, "place_Å": "0.38 -1.62 -1.19", "from_the_nearest_atom_with_the_most_spin_Å": 2.05, "neighbours": "2 Ga at 1.86 to 1.99 Å and 1 Sb at 2.05 Å", "spin_on_each_atom": {"HSE06": 0.102, "DD-PBE0": 0.103, "r²SCAN": 0.095, "PBEsol": 0.09, "PBEsol on the mesh": 0.09}, "spin_in_its_sphere_in_HSE06": {"s": 0.012, "p": 0.079}, "isotropic_a_MHz": {"HSE06": -108, "DD-PBE0": -109, "r²SCAN": -108, "PBEsol": -91.8, "PBEsol on the mesh": -92.1}, "core's_part_of_a_in_HSE06_MHz": 12.0, "axial_b_MHz": {"HSE06": -16.5, "DD-PBE0": -16.7, "r²SCAN": -15.0, "PBEsol": -13.4, "PBEsol on the mesh": -13.4}, "principal_values_in_HSE06_MHz": [-141, -91.9, -91.5], "axis_of_b_in_HSE06": "-0.28 0.84 0.47", "quadrupole_coupling_eQVzz/h_MHz": {"HSE06": 5.58, "DD-PBE0": 5.56, "r²SCAN": 5.49, "PBEsol": 5.57, "PBEsol on the mesh": 5.55}, "η_in_HSE06": 0.3}, {"nucleus": "¹⁷O", "count": 2, "place_Å": "-0.14 1.59 1.47", "from_the_nearest_atom_with_the_most_spin_Å": 2.17, "neighbours": "3 Ga at 1.89 to 2.12 Å and 1 Sb at 2.17 Å", "spin_on_each_atom": {"HSE06": 0.09, "DD-PBE0": 0.091, "r²SCAN": 0.084, "PBEsol": 0.079, "PBEsol on the mesh": 0.08}, "spin_in_its_sphere_in_HSE06": {"s": 0.011, "p": 0.068}, "isotropic_a_MHz": {"HSE06": -98.5, "DD-PBE0": -99.3, "r²SCAN": -98.7, "PBEsol": -83.6, "PBEsol on the mesh": -83.7}, "core's_part_of_a_in_HSE06_MHz": 10.3, "axial_b_MHz": {"HSE06": -14.1, "DD-PBE0": -14.3, "r²SCAN": -12.9, "PBEsol": -11.4, "PBEsol on the mesh": -11.5}, "principal_values_in_HSE06_MHz": [-127, -84.5, -84.4], "axis_of_b_in_HSE06": "0.08 0.80 0.59", "quadrupole_coupling_eQVzz/h_MHz": {"HSE06": -2.17, "DD-PBE0": -2.17, "r²SCAN": -2.11, "PBEsol": -2.11, "PBEsol on the mesh": -2.12}, "η_in_HSE06": 0.54}, {"nucleus": "¹⁷O", "count": 1, "place_Å": "1.97 0.00 0.70", "from_the_nearest_atom_with_the_most_spin_Å": 2.09, "neighbours": "3 Ga at 1.89 to 2.15 Å and 1 Sb at 2.09 Å", "spin_on_each_atom": {"HSE06": 0.081, "DD-PBE0": 0.082, "r²SCAN": 0.076, "PBEsol": 0.073, "PBEsol on the mesh": 0.074}, "spin_in_its_sphere_in_HSE06": {"s": 0.009, "p": 0.063}, "isotropic_a_MHz": {"HSE06": -83.4, "DD-PBE0": -84.1, "r²SCAN": -84.1, "PBEsol": -73.1, "PBEsol on the mesh": -72.7}, "core's_part_of_a_in_HSE06_MHz": 9.79, "axial_b_MHz": {"HSE06": -13.2, "DD-PBE0": -13.4, "r²SCAN": -12.1, "PBEsol": -10.9, "PBEsol on the mesh": -11.1}, "principal_values_in_HSE06_MHz": [-110, -70.2, -70.2], "axis_of_b_in_HSE06": "0.91 0.00 0.43", "quadrupole_coupling_eQVzz/h_MHz": {"HSE06": 2.18, "DD-PBE0": 2.16, "r²SCAN": 2.18, "PBEsol": 2.23, "PBEsol on the mesh": 2.22}, "η_in_HSE06": 0.92}, {"nucleus": "⁶⁹Ga", "count": 2, "place_Å": "-2.97 -1.57 -0.62", "from_the_nearest_atom_with_the_most_spin_Å": 3.42, "neighbours": "4 O at 1.82 to 1.85 Å", "spin_on_each_atom": {"HSE06": 0.008, "DD-PBE0": 0.008, "r²SCAN": 0.009, "PBEsol": 0.009, "PBEsol on the mesh": 0.009}, "spin_in_its_sphere_in_HSE06": {"s": 0.003, "p": 0.002, "d": 0.002}, "isotropic_a_MHz": {"HSE06": 64.4, "DD-PBE0": 62.5, "r²SCAN": 84.9, "PBEsol": 88.4, "PBEsol on the mesh": 86.2}, "axial_b_MHz": {"HSE06": 2.55, "DD-PBE0": 2.57, "r²SCAN": 2.39, "PBEsol": 2.16, "PBEsol on the mesh": 2.21}, "principal_values_in_HSE06_MHz": [69.5, 61.9, 61.8], "axis_of_b_in_HSE06": "0.03 1.00 0.05", "quadrupole_coupling_eQVzz/h_MHz": {"HSE06": -23.9, "DD-PBE0": -24.0, "r²SCAN": -23.7, "PBEsol": -23.9, "PBEsol on the mesh": -23.9}, "η_in_HSE06": 0.73}, {"nucleus": "⁶⁹Ga", "count": 2, "place_Å": "-0.11 -1.55 -2.99", "from_the_nearest_atom_with_the_most_spin_Å": 3.37, "neighbours": "4 O at 1.82 to 1.86 Å", "spin_on_each_atom": {"HSE06": 0.005, "DD-PBE0": 0.005, "r²SCAN": 0.006, "PBEsol": 0.007, "PBEsol on the mesh": 0.007}, "spin_in_its_sphere_in_HSE06": {"s": 0.002, "p": 0.002, "d": 0.001}, "isotropic_a_MHz": {"HSE06": 37.3, "DD-PBE0": 35.9, "r²SCAN": 53.2, "PBEsol": 57.8, "PBEsol on the mesh": 59.2}, "axial_b_MHz": {"HSE06": 1.9, "DD-PBE0": 1.9, "r²SCAN": 1.83, "PBEsol": 1.79, "PBEsol on the mesh": 1.83}, "principal_values_in_HSE06_MHz": [41.1, 35.6, 35.2], "axis_of_b_in_HSE06": "0.55 -0.47 0.68", "quadrupole_coupling_eQVzz/h_MHz": {"HSE06": 17.1, "DD-PBE0": 17.2, "r²SCAN": 17.0, "PBEsol": 17.3, "PBEsol on the mesh": 17.3}, "η_in_HSE06": 0.2}, {"nucleus": "⁶⁹Ga", "count": 3, "place_Å": "-1.52 1.54 2.77", "from_the_nearest_atom_with_the_most_spin_Å": 3.51, "neighbours": "4 O at 1.82 to 1.89 Å", "spin_on_each_atom": {"HSE06": 0.004, "DD-PBE0": 0.004, "r²SCAN": 0.004, "PBEsol": 0.005, "PBEsol on the mesh": 0.005}, "spin_in_its_sphere_in_HSE06": {"s": 0.001, "p": 0.001}, "isotropic_a_MHz": {"HSE06": 26.5, "DD-PBE0": 25.2, "r²SCAN": 39.1, "PBEsol": 43.5, "PBEsol on the mesh": 46.2}, "axial_b_MHz": {"HSE06": 1.31, "DD-PBE0": 1.31, "r²SCAN": 1.29, "PBEsol": 1.28, "PBEsol on the mesh": 1.29}, "principal_values_in_HSE06_MHz": [29.1, 25.4, 25.0], "axis_of_b_in_HSE06": "0.84 0.46 -0.28", "quadrupole_coupling_eQVzz/h_MHz": {"HSE06": 21.0, "DD-PBE0": 21.1, "r²SCAN": 20.6, "PBEsol": 20.6, "PBEsol on the mesh": 20.6}, "η_in_HSE06": 0.29}], "agreement_between_methods": {"about": "Each is against HSE06. The overlap is 1 − Σ|s − s′|/Σ(|s| + |s′|) over all atoms, and is 1 where their spins are the same. The counts and the mean are over the shells above that have a principal value of 5 MHz or more in HSE06, and the mean is of the changes' sizes, in the principal value whose axis lies nearest to that of HSE06's largest. DD-PBE0 has nearly HSE06's share of exact exchange in this host, so their agreement is little test.", "DD-PBE0": {"overlap_of_the_atoms'_spins": 0.99, "shells_with_the_same_sign_of_a": "8 of 8", "same_strongest_shell": true, "mean_change_in_the_largest_principal_value_percent": 2}, "r²SCAN": {"overlap_of_the_atoms'_spins": 0.94, "shells_with_the_same_sign_of_a": "8 of 8", "same_strongest_shell": true, "mean_change_in_the_largest_principal_value_percent": 16}, "PBEsol": {"overlap_of_the_atoms'_spins": 0.88, "shells_with_the_same_sign_of_a": "8 of 8", "same_strongest_shell": true, "mean_change_in_the_largest_principal_value_percent": 29}}, "host_crystal": {"space_group": "C2/m", "primitive_cell_Å": ["0.0000 3.0398 0.0000", "-1.3888 0.0000 5.6410", "6.1283 -1.5199 0.0022"], "supercell_matrix": [[-2, -2, -1], [-4, 1, 0], [1, -1, -2]], "nearest_image_Å": 12.6}, "run_times": ["a rough start in PBEsol or PBEsol+U, an HSE06 relaxation, and the couplings in HSE06 and then in the three other methods, and in PBEsol on a mesh, in VASP (170 atoms): 15,925 s on 32 vCPUs (Intel Xeon)."]}